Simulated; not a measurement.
{"formula": "CdSnP2", "space_group": "I-42d", "property": "the gap and the moments in a hybrid functional", "method": {"name": "a hybrid functional, starting from the crystal as relaxed in r²SCAN+rVV10", "program": "dft", "settings": {"hybrid": "r2SCANh"}, "run_in": "r²SCANh", "as_run": ["The DFT code calculated the crystal as relaxed in r²SCAN+rVV10, with no atom moved, in r²SCANh, which has 10% exact exchange at every range, with the rest of exchange and correlation from r²SCAN."], "in_general": "Bands and any moments are made self-consistent in the hybrid from the ground state's magnetic order, with atoms held and without spin–orbit coupling. The less a crystal screens, the more exact exchange it needs. In our tests against 125 nonmagnetic solids' measured gaps, HSE06 was mostly nearer where PBE0 gave under 5 eV, which averaged 0.5 too wide. PBE0 was nearer above. Beyond 6.5 eV both fell short. The DFT code gives the levels and the moments, and our own scripts find the band edges among them."}, "notes": ["The DFT code calculated the crystal as relaxed in r²SCAN+rVV10, with no atom moved, in r²SCANh, which has 10% exact exchange at every range, with the rest of exchange and correlation from r²SCAN."], "values": {"band_gap_by_r²SCANh_in_eV": 1.3}, "structure": {"cell": {"a": 5.911, "c": 11.551}, "sites": [["Cd", "4a", 0, 0, 0], ["Sn", "4b", 0, 0, 0.5], ["P", "8d", 0.2571, 0.25, 0.125]], "relaxed_in": "r²SCAN+rVV10", "starting_structure": "a calculated one from the Materials Project"}, "notes_on_the_results": {"notes": ["Band gap (r²SCANh): 1.30 eV, direct, at Γ. r²SCAN+rVV10's own gap is 0.81 eV, and direct."]}, "run_times": {"this_calculation": ["r²SCANh single point (8 atoms, 75 k-points): 20 s on 16 vCPUs (AMD EPYC)."]}}